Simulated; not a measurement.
{"reaction": "Sn(NMe2)(OiPr)3 → Sn(OiPr)3 + NMe2", "what": "Loss of NMe2 from (dimethylamido)triisopropoxotin as a radical, in the gas", "ligands": {"NMe2": "dimethylamido", "OiPr": "isopropoxo"}, "about": "Each species is calculated as one uncharged molecule in vacuum, in its lowest form found, whatever its form in a real solid, liquid or vapour. Molecules are chosen to fill series, and some have never been made.", "series": ["Loss of NMe2 from M(NMe2)(OiPr)3 as a radical, in the gas", "Loss of X from Sn(OiPr)3X as a radical, in the gas", "Loss of NMe2 from Sn(NMe2)Z3 as a radical, in the gas", "Loss of NMe2 from Sn(NMe2)ₙ(OiPr)₄₋ₙ as a radical, in the gas"], "method": {"program": "The DFT code, in Gaussian basis sets, with all electrons and scalar relativity (X2C).", "structures": "Shapes, conformers and spins were searched with the learned potential OrbMol-v2. The lowest few of each spin were then relaxed in PBE0-D3(BJ), which also gave the harmonic vibrations. That used x2c-TZVPPall on C and H, and the energies' basis on other atoms.", "energies": "Single points on those structures, each with a search for lower electronic states, in x2c-TZVPPall (quadruple zeta from K on) with added diffuse functions, and with no counterpoise correction. Open shells are unrestricted, and so is a singlet where that lowers it. Each species has the spin that is lowest in ωB97M-V, which is the main method. ωB97M(2) is a double hybrid.", "thermal_terms": "An ideal gas at 1 bar, of rigid rotors with PBE0-D3(BJ)'s unscaled harmonic vibrations. The entropy of modes under about 100 cm⁻¹ is damped by Grimme's formula. Only one conformer counts, so entropies and free energies of floppy molecules are rough. All the methods share these terms, and the spin–orbit shift.", "charges_and_bond_orders": "Intrinsic charges and spin populations come from the DFT code's own form of intrinsic atomic orbitals, and bond orders are Wiberg–Mayer indices in similar orbitals.", "spin_orbit_coupling": "Its shift is that of self-consistent two-component PBE0, in a triple-zeta basis with spin–orbit core potentials on heavy atoms. A light degenerate radical has its first-order lowering instead, and a free F, Cl or Br atom has its hydride's shift plus that lowering (an atom's from the DFT code's built-in PBE atom)."}, "check_against_measurements": "This reaction counts as unchecked, as the check had too few cases like it. On 36 measured main-group bond enthalpies (nearly all to H, halogens or alkyls, and none of them to Ga or In), ωB97M-V is off by a mean of 10 kJ/mol (3.1%), and passes the marks that were set beforehand.", "check_of_the_search": "Of 139 random reactions that were searched again, with 2.5 times the effort and other random starts, 0 of 263 species and 2 of 32 saddles came out over 4 kJ/mol lower. The largest fall in a barrier was 41 kJ/mol (13%). The reaction enthalpies moved by a mean of 0.1 kJ/mol (0.04%). That leaves out 1 whose repeat hadn't ended.", "products_less_reactants": {"enthalpy_at_298_K_kJ_per_mol": {"ωB97M-V": 248.1, "PBE0-D3(BJ)": 229.9, "r²SCAN-D4": 209.0, "ωB97M(2)": 256.6}, "agreement": "The 4 values agree on its sign. They span 48 kJ/mol, or 19% of ωB97M-V's.", "its_parts_kJ_per_mol": {"ωB97M-V electronic energy": 261.1, "spin–orbit shift": -0.1, "PBE0-D3(BJ) zero-point energy": -14.6, "heating to 298 K": 1.7}, "PBE0-D3(BJ)_entropy_at_298_K_J_per_mol_K": 190, "ωB97M-V_Gibbs_energy_at_1_bar_kJ_per_mol": {"298 K": 192, "500 K": 152, "700 K": 114}, "D3(BJ)_dispersion's_part_of_PBE0's_value_kJ_per_mol": 20.0}, "the_broken_bond_in_PBE0-D3(BJ)": {"ligand": "NMe2", "distances_Å": {"Sn–N": 2.0}, "bond_order": 0.81, "relaxed_force_constant_N_per_m": 277, "ligand's_intrinsic_charge_e": -0.33, "ligand's_Bader_charge_e": -0.5, "electronic_energy_to_part_the_unrelaxed_fragments_kJ_per_mol": 256, "their_relaxation_afterwards_kJ_per_mol": {"the rest": -12, "the ligand": -2}}, "ceilings_on_the_rate": {"method": "A rough ceiling, as no path was searched: the equilibrium constant, times the rate at which the two products would rejoin if every collision of hard spheres 5 Å across did so, and at most kT/h. A barrier to rejoining, a change of spin or the need to line up makes the real rate lower, perhaps by powers of ten. It's the forward rate alone, in the high-pressure limit, so a small molecule at a reactor's pressure can be far slower, and a surface far faster. The rates aren't checked against measurements, and an error of 10 kJ/mol changes one 8-fold at 300 °C. The methods share their entropies, whose error can be tenfold too, and isn't in the spread.", "200 °C": {"log10_of_the_rate_per_s": {"ωB97M-V": -7.6, "PBE0-D3(BJ)": -5.6, "r²SCAN-D4": -3.3, "ωB97M(2)": -8.5}, "spread_across_methods_in_powers_of_ten": 5.3, "in_ωB97M-V": {"set_by": "the products' parting", "ΔH_kJ_per_mol": 247, "log10_of_the_prefactor_of_exp(−ΔH/RT)_per_s": 19.6}}, "300 °C": {"log10_of_the_rate_per_s": {"ωB97M-V": -2.8, "PBE0-D3(BJ)": -1.2, "r²SCAN-D4": 0.7, "ωB97M(2)": -3.6}, "spread_across_methods_in_powers_of_ten": 4.3, "in_ωB97M-V": {"set_by": "the products' parting", "ΔH_kJ_per_mol": 246, "log10_of_the_prefactor_of_exp(−ΔH/RT)_per_s": 19.6}}, "400 °C": {"log10_of_the_rate_per_s": {"ωB97M-V": 0.5, "PBE0-D3(BJ)": 1.9, "r²SCAN-D4": 3.5, "ωB97M(2)": -0.2}, "spread_across_methods_in_powers_of_ten": 3.7, "in_ωB97M-V": {"set_by": "the products' parting", "ΔH_kJ_per_mol": 245, "log10_of_the_prefactor_of_exp(−ΔH/RT)_per_s": 19.5}}}, "species": [{"species": "Sn(NMe2)(OiPr)3", "name": "(dimethylamido)triisopropoxotin", "formula": "C11H27NO3Sn", "spin": "singlet", "starts_relaxed": {"by the learned potential": 64, "by DFT, until clearly higher": 2}, "in_PBE0-D3(BJ)": {"bonds_to_the_centre": [{"ligand": "NMe2", "count": 1, "distances_Å": {"Sn–N": 2.0}, "bond_order": 0.81, "relaxed_force_constant_N_per_m": 277, "ligand's_intrinsic_charge_e": -0.33}, {"ligand": "OiPr", "count": 2, "distances_Å": {"Sn–O": 1.962}, "bond_order": 0.71, "relaxed_force_constant_N_per_m": 302, "ligand's_intrinsic_charge_e": -0.45}, {"ligand": "OiPr", "count": 1, "distances_Å": {"Sn–O": 1.95}, "bond_order": 0.75, "relaxed_force_constant_N_per_m": 322, "ligand's_intrinsic_charge_e": -0.44}], "angles_degrees": {"N–Sn–O": [102, 106, 120], "O–Sn–O": [106, 107, 115]}, "centre's_charge_e": {"intrinsic": 1.7, "Bader": 2.38}, "dipole_moment_D": 0.91, "highest_filled_level_eV": -6.31, "orbital_gap_eV": 5.61, "zero_point_energy_kJ_per_mol": 987.2, "entropy_at_298_K_J_per_mol_K": 668, "strongest_harmonic_infrared_bands_[cm⁻¹,km/mol]": [[995, 276], [1151, 152], [1165, 159], [2969, 204], [3019, 157]], "atoms_Å": "Sn 0.000 0.000 0.000; C -2.139 0.070 2.089; N -1.846 0.321 0.701; C -2.976 0.119 -0.175; H -2.928 0.750 2.433; H -2.483 -0.957 2.283; H -1.259 0.250 2.710; H -3.375 -0.905 -0.134; H -2.701 0.340 -1.208; H -3.790 0.800 0.104; C 2.718 -2.216 0.900; C 1.263 -2.611 0.735; C 0.506 -2.546 2.047; O 0.641 -1.834 -0.274; H 3.221 -2.875 1.611; H 2.792 -1.190 1.268; H 3.239 -2.283 -0.056; H 1.217 -3.642 0.361; H 0.572 -1.540 2.475; H 0.928 -3.238 2.779; H -0.545 -2.803 1.900; C 2.260 0.535 -2.395; C 0.808 0.534 -2.831; C 0.410 -0.770 -3.492; O -0.066 0.846 -1.756; H 2.518 1.476 -1.908; H 2.450 -0.286 -1.696; H 2.923 0.397 -3.252; H 0.662 1.351 -3.549; H 1.016 -0.955 -4.382; H 0.549 -1.604 -2.800; H -0.639 -0.737 -3.793; C 1.473 3.154 0.660; C 1.015 2.169 1.718; C 1.767 2.342 3.021; O 1.225 0.830 1.286; H 2.535 3.010 0.450; H 0.916 3.016 -0.270; H 1.322 4.183 0.996; H -0.055 2.334 1.908; H 2.835 2.177 2.861; H 1.628 3.349 3.420; H 1.418 1.623 3.764"}}, {"species": "Sn(OiPr)3", "name": "triisopropoxotin", "formula": "C9H21O3Sn", "spin": "doublet", "⟨S²⟩_in_ωB97M-V": 0.757, "starts_relaxed": {"by the learned potential": 72, "by DFT, until clearly higher": 2}, "in_PBE0-D3(BJ)": {"bonds_to_the_centre": [{"ligand": "OiPr", "count": 3, "distances_Å": {"Sn–O": 1.986}, "bond_order": 0.77, "relaxed_force_constant_N_per_m": 253, "ligand's_intrinsic_charge_e": -0.42}], "angles_degrees": {"O–Sn–O": [105]}, "centre's_charge_e": {"intrinsic": 1.26, "Bader": 1.77}, "centre's_intrinsic_spin_population": 0.54, "dipole_moment_D": 0.61, "highest_filled_level_eV": -6.28, "orbital_gap_eV": 2.71, "zero_point_energy_kJ_per_mol": 769.8, "entropy_at_298_K_J_per_mol_K": 578, "strongest_harmonic_infrared_bands_[cm⁻¹,km/mol]": [[994, 239], [1157, 310], [1192, 134], [3005, 103], [3125, 162]], "atoms_Å": "Sn 0.000 0.000 0.000; C -1.761 -0.364 3.202; C -0.329 0.096 3.009; C 0.652 -1.059 3.095; O -0.196 0.818 1.799; H -1.891 -0.828 4.182; H -2.444 0.484 3.128; H -2.028 -1.094 2.434; H -0.077 0.816 3.799; H 0.606 -1.538 4.075; H 1.674 -0.709 2.934; H 0.410 -1.819 2.344; C -3.162 -1.525 -1.074; C -1.813 -2.214 -0.989; C -1.066 -2.158 -2.309; O -1.049 -1.684 0.078; H -3.673 -1.575 -0.112; H -3.031 -0.475 -1.344; H -3.794 -2.001 -1.826; H -1.969 -3.270 -0.731; H -0.091 -2.641 -2.220; H -0.924 -1.117 -2.620; H -1.628 -2.663 -3.098; C -2.228 2.917 -0.059; C -1.145 2.591 -1.070; C 0.176 3.251 -0.717; O -1.015 1.189 -1.224; H -1.932 2.573 0.934; H -2.405 3.995 -0.016; H -3.163 2.425 -0.334; H -1.457 2.957 -2.057; H 0.945 2.987 -1.445; H 0.501 2.937 0.280; H 0.076 4.339 -0.704"}}, {"species": "NMe2", "name": "dimethylaminyl radical", "formula": "C2H6N", "smiles": "C[N]C", "spin": "doublet", "⟨S²⟩_in_ωB97M-V": 0.754}], "run_times": ["search over shapes, conformers and spins, with the learned potential OrbMol-v2, 3 runs (9 to 43 atoms): 11 to 763 s each on 4 vCPUs (AMD EPYC).", "PBE0-D3(BJ) relaxations and vibrations, in the DFT code, 2 runs (34 to 43 atoms): 1,075 to 2,086 s each on 16 vCPUs (AMD EPYC, Intel Xeon).", "single points in four functionals, with PBE0's charges and bond orders, in the DFT code, 2 runs (34 to 43 atoms): 285 to 748 s each on 16 vCPUs (AMD EPYC, Intel Xeon).", "PBE0-D3(BJ) relaxations and vibrations, in the DFT code (9 atoms): 16 s on 4 vCPUs (AMD EPYC).", "single points in four functionals, with PBE0's charges and bond orders, in the DFT code (9 atoms): 31 s on 4 vCPUs (AMD EPYC).", "PBE0 single points without and with spin–orbit coupling, in the DFT code, 2 runs (34 to 43 atoms): 39 to 256 s each on 16 vCPUs (AMD EPYC).", "PBE0 single points without and with spin–orbit coupling, in the DFT code (9 atoms): 23 s on 4 vCPUs (AMD EPYC).", "PBE0-D3(BJ) single points of the two unrelaxed fragments, in the DFT code (34 atoms): 19 s on 16 vCPUs (AMD EPYC)."]}